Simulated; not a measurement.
{"formula": "HgInAsSe", "space_group": "R3m", "property": "surface energy and work function", "of": {"face": "(0 0 0 1)", "terminations": ["As, with In at 0.82 Å beneath it as cut", "Hg, with Se at 1.08 Å beneath it as cut"]}, "method": {"name": "r²SCAN+rVV10 on a slab", "program": "dft", "known_error": "In our r²SCAN tests, work functions were 0.2 eV too low on average and up to 0.7 (37 faces of 16 crystals), and five elements' mean surface energies within 21% of measurement; compounds' are untested."}, "notes": ["The surface stress is rough: in our test on one face of a metal, it went from 0.8 to 1.9 N/m with the mesh and the thickness.", "The cut breaks 6.2 Hg–As (2.57 Å) bonds per nm², for the two new faces together.", "The slab's two sides differ, so its energy and stress are their means, and any pair of numbers is in the order of the terminations.", "The slab is bare and stoichiometric. A learned potential (PET-OMat) chose its cut and starting positions, from which r²SCAN+rVV10 relaxed it, with its middle held. A reconstruction may have been missed, and no other thickness was tried.", "The values leave out spin–orbit coupling."], "caution": "Some of these results are doubtful; see the notes after them.", "structure": {"cell": {"a": 4.311, "c": 21.274}, "sites": [["Hg", "3a", 0, 0, 0], ["In", "3a", 0, 0, 0.4926], ["As", "3a", 0, 0, 0.1207], ["Se", "3a", 0, 0, 0.6159]], "relaxed_in": "r²SCAN+rVV10", "starting_structure": "a calculated one, made by putting other elements into a structure from the Materials Project or the Crystallography Open Database and relaxing it with the learned potential PET-OMat", "slab": {"atoms": 16, "thickness_A": 14.2, "surface_cell": {"a": 4.31, "b": 7.47, "gamma": 90.0}}}, "values": {"mean_surface_energy_J_per_m2": 0.95, "work_function_eV": [5.79, 4.56], "mean_tensile_surface_stress_averaged_over_directions_N_per_m": 0.4, "outer_atoms_move_out_from_slab_middle_A": [{"As": {"least": -0.35, "greatest": 0.35}}, {"Hg": {"least": -0.92, "greatest": 0.28}}]}, "ground_state": {"method": "r²SCAN+rVV10", "program": "dft", "energy_above_hull_meV_per_atom": 24, "magnetic_order": "none"}, "notes_on_the_results": {"notes": ["Relaxing doubles the face's cell.", "It moves Hg atoms by up to 1.5 Å, so the values are of a face that has rearranged, and may no longer end as it was cut.", "Another cut of this face gives 0.79 J/m², as the mean of its two sides.", "The remaining notes are on the crystal's structure and ground state.", "The ground state's bands, in r²SCAN+rVV10, touch or overlap only slightly, and that functional can close a real gap."]}, "run_times": {"this_property": ["The learned potential PET-OMat, first guess at the structure, which DFT may not use (4 atoms): 7 s on 4 vCPUs (AMD EPYC).", "The learned potential PET-OMat, screening and relaxations of candidate slabs, 3 runs (at most 112 atoms): from 46 s (1 face) to 3.4 min (12 faces) on 16 vCPUs (AMD EPYC), summing to 5.0 min.", "r²SCAN+rVV10 relaxation in a fixed cell, 5 runs (cell with vacuum): from 40 s (16 atoms, 45 k-points, 5 steps) to 3.5 min (32 atoms, 25 k-points, 11 steps) on 16 vCPUs (AMD EPYC), summing to 8.2 min.", "r²SCAN+rVV10 single point, 7 runs: from 43 s (16 atoms, 104 k-points, cell with vacuum) to 2.0 min (32 atoms, 56 k-points, cell with vacuum) on 16 vCPUs (AMD EPYC), summing to 7.5 min.", "r²SCAN+rVV10 single point, 2 runs (4 atoms): 66 s (1,872 k-points) and 4.0 min (1,984 k-points) on 4 vCPUs (AMD EPYC).", "r²SCAN+rVV10 single point with band energies, 2 runs (bands at 20 k-points, cell with vacuum): 1.7 min (28 atoms, 64 k-points) and 2.8 min (32 atoms, 56 k-points) on 16 vCPUs (AMD EPYC).", "Together these used 7.1 vCPU-hours.", "These runs were for 5 cuts of its faces together."]}}